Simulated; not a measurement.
{"formula": "CaPdVO5", "space_group": "P-1", "property": "a calculation that gave no result", "of": {"calculation": "a fit to the energies of spin orders", "settings": {"transition": "Néel"}}, "method": {"name": "a fit to the energies of spin orders, for the crystal as relaxed in r²SCAN", "program": "The DFT code for the ground state"}, "notes": ["The remaining notes are on the crystal's structure and ground state.", "r²SCAN can choose the wrong magnetic order, or give one to a crystal that really has none."], "caution": "The crystal's structure or ground state is in some doubt; see the notes after the results.", "structure": {"cell": {"a": 5.681, "b": 6.022, "c": 6.915, "alpha": 107.04, "beta": 97.72, "gamma": 111.11}, "sites": [["Ca", "2i", 0.3541, 0.6986, 0.2341], ["Pd", "1a", 0, 0, 0], ["Pd", "1b", 0, 0, 0.5], ["V", "2i", 0.3284, 0.6583, 0.7459], ["O", "2i", 0.0694, 0.6502, 0.852], ["O", "2i", 0.085, 0.9125, 0.2418], ["O", "2i", 0.2862, 0.3588, 0.5925], ["O", "2i", 0.3704, 0.8475, 0.606], ["O", "2i", 0.3992, 0.2428, 0.0451]], "relaxed_in": "r²SCAN", "starting_structure": "a calculated one from the Alexandria database"}, "ground_state": {"method": "r²SCAN", "program": "dft", "energy_above_hull_meV_per_atom": 82, "magnetic_order": "antiferromagnetic", "kind_of_order_is_decided_in_this_method": false}, "notes_on_the_results": {"notes": ["The calculation in r²SCAN gave no ordering temperature. The couplings were to be fitted to the energies of collinear orders. 12 runs were made, in cells of up to 64 atoms, of which 5 are left out, for moments that changed their sizes or directions. The k-meshes have 36 to 48 points. That leaves too few to fix the couplings, so there are no values. Spins that turn over or change size with their order don't follow a Heisenberg model.", "The remaining notes are on the crystal's structure and ground state.", "The crystal's relaxation began in space group C2/c with 16 atoms in the primitive cell, and didn't keep that symmetry.", "Against the structure on which the magnetic orders were first compared, the lowest one's relaxation strains the crystal by up to 6.0% and shifts atoms by up to 0.31 Å.", "Without a U, the gap in r²SCAN of a compound with moments on an open d shell can be several times too narrow."]}, "run_times": {"this_calculation": ["r²SCAN single point, 14 runs (spin-polarised): from 28 s (32 atoms, 48 k-points) to 90 s (64 atoms, 36 k-points) on 16 vCPUs (AMD EPYC), summing to 13 min."]}}